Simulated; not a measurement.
{"material": "amorphous Si₇₆Sr₁₄Al₅B₅ oxide", "nominal_atomic_percent": {"Al": 1.78, "B": 1.78, "O": 64.41, "Si": 27.05, "Sr": 4.98}, "how_its_cells_were_made": "The learned potential PET-MAD-S 1.6 cooled 6 melts of about 101 atoms (starting temperature 4300 to 4500 K) at 120 K/ps, with its pressure corrected to DFT's, to 45% of their starting temperature, and then to 300 K in a few ps. VASP, in r²SCAN+rVV10 without spin, then relaxed each glass's atoms and volume at 0 K. Springs kept the hot anions from pairing. So fast a quench leaves more disorder than a real glass has, and the composition may really crystallise or unmix.", "cell": "Number 5 of 5. One cell's values scatter about the glass's.", "atoms_in_the_cell": {"Al": 2, "B": 2, "O": 65, "Si": 27, "Sr": 5}, "structure": {"method": "A learned potential's quench, last relaxed in r²SCAN+rVV10 by our DFT code.", "cubic_cell_side_angstrom": 11.174, "positions_angstrom": {"Al": [[0.89, 10.41, 2.04], [7.41, 9.11, 2.86]], "B": [[9.42, 2.85, 9.47], [2.87, 6.79, 3.21]], "O": [[10.92, 9.08, 2.45], [4.59, 6.09, 6.51], [2.88, 8.06, 10.56], [6.59, 1.01, 2.0], [3.11, 7.22, 1.92], [8.3, 6.32, 5.87], [7.05, 8.67, 1.21], [1.5, 6.45, 8.85], [5.74, 9.42, 3.2], [7.07, 6.01, 1.22], [4.83, 2.5, 6.06], [1.71, 3.64, 2.69], [9.3, 7.2, 1.26], [0.53, 4.27, 0.48], [10.09, 2.27, 8.28], [8.34, 5.22, 3.46], [3.74, 7.81, 8.21], [7.75, 7.63, 10.26], [1.16, 1.38, 9.55], [6.14, 3.67, 7.97], [6.14, 6.33, 4.38], [8.45, 8.96, 6.83], [3.2, 4.57, 0.45], [2.64, 1.5, 5.07], [8.96, 6.68, 8.21], [3.23, 10.95, 7.88], [10.11, 9.21, 11.11], [3.55, 0.55, 10.36], [7.15, 2.11, 4.36], [6.38, 10.87, 5.28], [0.06, 0.18, 0.86], [3.86, 10.54, 4.37], [10.06, 11.13, 9.5], [5.25, 8.55, 5.66], [6.68, 3.64, 2.22], [8.52, 0.07, 0.42], [9.12, 4.35, 1.11], [5.4, 10.14, 9.55], [8.2, 7.91, 3.82], [2.21, 2.19, 0.68], [1.49, 9.1, 8.46], [9.14, 1.85, 2.38], [7.17, 1.49, 6.88], [6.27, 6.99, 8.24], [5.2, 1.29, 8.43], [7.97, 2.63, 9.5], [8.4, 10.52, 2.94], [3.71, 7.17, 4.19], [9.88, 4.29, 9.64], [0.72, 7.4, 0.74], [3.12, 3.07, 9.53], [5.51, 3.55, 10.52], [1.26, 11.07, 3.59], [1.79, 6.04, 3.53], [10.6, 7.51, 6.28], [4.7, 2.29, 3.44], [2.28, 9.58, 1.36], [0.49, 4.24, 5.06], [0.49, 0.19, 7.47], [9.06, 0.6, 5.37], [4.29, 5.45, 9.21], [3.16, 4.06, 4.75], [9.99, 2.31, 10.74], [7.37, 5.16, 9.73], [1.83, 10.09, 5.87]], "Si": [[2.4, 11.1, 4.72], [7.82, 4.77, 1.96], [7.6, 6.57, 9.05], [2.2, 8.03, 0.85], [1.77, 10.34, 7.49], [4.93, 7.01, 5.21], [9.09, 7.5, 6.76], [6.26, 2.28, 2.99], [4.37, 0.04, 9.02], [3.83, 2.59, 4.81], [7.76, 6.46, 4.37], [10.21, 3.85, 0.02], [10.54, 8.21, 1.14], [7.79, 7.36, 0.67], [2.48, 1.79, 10.32], [1.71, 4.51, 4.1], [10.03, 10.85, 11.12], [7.51, 0.88, 5.4], [6.77, 3.7, 9.48], [5.79, 2.26, 7.3], [4.71, 6.55, 8.07], [1.93, 3.73, 1.1], [4.04, 4.23, 10.24], [5.29, 9.84, 4.67], [8.26, 0.63, 1.94], [11.02, 1.02, 8.71], [2.31, 7.77, 9.02]], "Sr": [[7.66, 10.43, 8.55], [10.21, 9.63, 4.89], [9.84, 2.78, 4.34], [4.86, 10.0, 0.83], [0.01, 5.36, 7.52]]}}, "density": {"method": "The volume that VASP's r²SCAN+rVV10 gave after the learned potential's quench.", "known_error": "It was 4% from the measured density (root mean square) in 45 oxide glasses and dense films.", "g_per_cm3": 2.75}, "thermal_conductivity": {"method": "Calculated by the harmonic theory of Allen and Feldman, in r²SCAN+rVV10 without spin, by our plane-wave PAW DFT code. That relaxed the cell's atoms again at its volume, to 0.003 eV/Å, and found its force constants by perturbation theory, at 500 eV and Γ. They were interpolated to 4×4×4 wavevectors, with the long-ranged forces of the Born charges. A mode's diffusivity sums its couplings to the others by the heat flux, and we gave that sum's delta function a Gaussian's standard deviation of 1.5 meV, which is four spacings of the lower half of the modes. The modes have Bose–Einstein statistics, and the structure is frozen at every temperature. Anharmonicity, the long free paths of sound waves, any electrons' heat and a film's interfaces are left out.", "known_error": "It usually reads low, and it failed its check on films. For about 55 bulk oxide glasses at room temperature, it gave a median 0.8 of the measured value, and 0.65 to 1.1 for eight in ten. About a quarter of those were measured as diffusivities, which we multiplied by our own heat capacities. For 19 oxide and nitride films the median was 0.8 too, but that range was 0.5 to 1.6, and it predicted the changes between one laboratory's films no better than assuming none. In–Zn and In–Ga–Zn oxides read 0.45 to 0.75, and no oxide of Hf or Zr could be checked. Other temperatures are nearly unchecked, and the cold values can be much lower still, as Si₃N₄'s was at 100 K.", "at_300_k_w_per_m_k": 0.825, "along_x_y_and_z_at_300_k_w_per_m_k": [0.876, 0.694, 0.905], "by_temperature_w_per_m_k": {"100 K": 0.417, "150 K": 0.574, "200 K": 0.684, "250 K": 0.764, "300 K": 0.825, "400 K": 0.91, "500 K": 0.963, "600 K": 0.998}}, "dielectric_response": {"method": "Perturbation theory in r²SCAN+rVV10 by our DFT code, on a shifted 2×2×2 mesh, with the ions' part from the harmonic modes at Γ. One soft mode can dominate that part in a cell.", "known_error": "These weren't themselves checked against measurements. In 356 oxide cells both constants were a median 2% above those of a method in VASP, whose static constant erred by about 25% against measured oxides. That one was 1.6 to 1.8 times too high for five of nine films with much La or Zr, and only 0.4 to 0.6 of the four highest measured constants, those of Nb₂O₅, SrTa₂O₆, LaLuO₃ and a bismuth borate.", "electronic_dielectric_constant": 2.38, "static_dielectric_constant": 6.21, "mean_born_charges_e": {"Al": 2.52, "B": 2.25, "O": -1.65, "Si": 3.18, "Sr": 2.45}}, "notes_on_the_results": {"remarks": ["One melt gave no relaxation. The relaxation stalled."]}, "run_times": ["r²SCAN+rVV10 relaxation, perturbation theory with a field and Allen–Feldman sums in our DFT code (101 atoms): 415 s on 16 vCPUs (AMD EPYC)."]}